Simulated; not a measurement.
{"formula": "YScZr", "space_group": "C2/m", "property": "electric field gradients and quadrupole couplings", "method": {"name": "r²SCAN", "program": "dft", "known_error": "These runs use the DFT code's usual PAW data, as the ground state did."}, "notes": ["The gradients are for atoms at rest. Vzz is the tensor's principal value of largest size. A coupling is the size of eQVzz/h, for the isotope's tabulated quadrupole moment Q (Stone, IAEA, INDC(NDS)-0833, 2021).", "The gradients are those of the magnetic state, whose order, uneven filling of the orbitals or slight distortion can give a site a gradient or an asymmetry that the structure's symmetry forbids. Where it makes a site's atoms differ, the largest is given. An NQR line leaves out the hyperfine field of that order, which would split it."], "caution": "Some of these results are doubtful; see the notes after them.", "values": {"sites": {"Y": {"Vzz_1e21_V_per_m2": -5.37, "asymmetry": 0.18}, "Sc": {"Vzz_1e21_V_per_m2": 0.53, "asymmetry": 0.81, "Vzz_axis": "along b (towards a neighbouring Sc)", "isotope": "45Sc", "quadrupole_coupling_size_MHz": 2.81, "highest_NQR_line_MHz": 0.56}, "Zr": {"Vzz_1e21_V_per_m2": 4.11, "asymmetry": 0.08, "isotope": "91Zr", "quadrupole_coupling_size_MHz": 17.5, "highest_NQR_line_MHz": 5.24}}}, "structure": {"cell": {"a": 11.001, "b": 3.338, "c": 9.643, "beta": 115.05}, "sites": [["Y", "4i", 0.1686, 0, 0.0976], ["Sc", "4i", 0.497, 0, 0.7229], ["Zr", "4i", 0.1688, 0, 0.5745]], "relaxed_in": "r²SCAN", "starting_structure": "a calculated one from the Alexandria database"}, "ground_state": {"method": "r²SCAN", "program": "dft", "energy_above_hull_meV_per_atom": 107, "magnetic_order": "antiferromagnetic"}, "notes_on_the_results": {"notes": ["At Y and Zr, a coarser mesh of k-points may change the gradient by up to a quarter, or by 0.04 × 10²¹ V/m² where it is small.", "Where the asymmetry is near 1, Vzz's sign and axis say little.", "The remaining notes are on the crystal's structure and ground state.", "Only some starts reach its moments, and DFT often gives such a metal moments that the real one lacks, so this one's may not be real."]}, "run_times": {"this_property": ["r²SCAN single point with electric field gradients (6 atoms, 2,688 k-points, spin-polarised): 3.6 min on 16 vCPUs (Intel Xeon).", "r²SCAN single point with electric field gradients on a coarser k-mesh as a check (6 atoms, 1,200 k-points, spin-polarised): 6.2 min on 16 vCPUs (Intel Xeon).", "Together these used 2.6 vCPU-hours."]}}